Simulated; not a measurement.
{"formula": "Tb2Tl", "space_group": "Pmmn", "property": "electric field gradients and quadrupole couplings", "method": {"name": "r²SCAN", "program": "our DFT code", "known_error": "In our tests on 74 crystals, none a known magnet or with a U, 83 quadrupole couplings lay typically 10% from the measured ones, but small ones can be far off, and in four salts with nearly degenerate d orbitals Fe's Mössbauer splittings were mostly 1.6 to 3 times too large."}, "notes": ["The gradients are for atoms at rest. Vzz is the tensor's principal value of largest size. A site's number counts its element's sites in the structure's order.", "Spin–orbit coupling is left out, which can move the gradients at and beside Tl. In our tests it moved some heavy elements' by next to nothing, and Bi's in Bi₂Se₃ by over half.", "We haven't compared a gradient at Tl1 and Tl2 with measurement, so the known error doesn't cover it.", "The gradients are those of the magnetic state, whose order, uneven filling of the orbitals or slight distortion can give a site a gradient or an asymmetry that the structure's symmetry forbids. Where it makes a site's atoms differ, the largest is given.", "In our tests on five metals of lanthanides with 4f in the core, each relaxed in both codes, our DFT code's and VASP's gradients at atoms other than the lanthanide and Pt differed by up to a quarter, and small ones and their asymmetries by more.", "The remaining notes are on the crystal's structure and ground state.", "Tb is calculated as trivalent, with its 4f electrons held in the core, so their moment and levels are left out. Its PAW file is pslibrary's, regenerated with an added f projector that was set by agreement with VASP.", "The ground state's values with spin–orbit coupling are our DFT code's without it, plus the changes that VASP finds in r²SCAN, since our DFT code can't add it with our PAW files that hold 4f electrons in the core."], "caution": "Some of these results are doubtful; see the notes after them.", "values": {"sites": {"Tb1": {"Vzz_1e21_V_per_m2": null}, "Tb2": {"Vzz_1e21_V_per_m2": null}, "Tb3": {"Vzz_1e21_V_per_m2": null}, "Tl1": {"Vzz_1e21_V_per_m2": 4.38, "asymmetry": 0.94, "Vzz_axis": "along b (towards a neighbouring Tb)"}, "Tl2": {"Vzz_1e21_V_per_m2": -5.02, "asymmetry": 0.06, "Vzz_axis": "along c (towards a neighbouring Tb)"}}}, "structure": {"origin_choice": 2, "cell": {"a": 5.42, "b": 6.728, "c": 9.284}, "sites": [["Tb", "2a", 0.25, 0.25, 0.0774], ["Tb", "2b", 0.25, 0.75, 0.4073], ["Tb", "4e", 0.25, 0.5132, 0.7415], ["Tl", "2a", 0.25, 0.25, 0.416], ["Tl", "2b", 0.25, 0.75, 0.078]], "relaxed_in": "r²SCAN", "starting_structure": "a measured one from the Crystallography Open Database"}, "ground_state": {"method": "r²SCAN", "program": "our DFT code", "energy_above_hull_meV_per_atom": 12, "magnetic_order_without_4f_moments": "ferromagnetic", "kind_of_order_is_decided_in_this_method": false}, "notes_on_the_results": {"notes": ["In 10²¹ V/m², Vzz comes out as −5.97 (asymmetry 0.58) at Tb1, −5.3 (asymmetry 0.01) at Tb2 and −1.06 (asymmetry 0.55) at Tb3. That isn't given as a value, since the 4f electrons are frozen as a round shell, which leaves out their own gradient.", "By Löwdin's projections, Tl1's p orbital along the axis of Vzz holds 0.87 electrons, and the two across it 0.90 each on average; Tl2's p orbital along the axis of Vzz holds 0.91 electrons, and the two across it 0.89 each on average. These counts move charge from anions to cations, so they compare only between sites with like neighbours, and to about 0.03 electron. In our tests an imbalance of under 0.2 electron followed the gradient poorly.", "Where the asymmetry is near 1, Vzz's sign and axis say little.", "The remaining notes are on the crystal's structure and ground state.", "The crystal's relaxation began in space group P6_3/mmc with 6 atoms in the primitive cell, and didn't keep that symmetry.", "The magnetic order is undecided, since the lowest states are too close to rank with confidence. DFT often gives a metal weak moments, outside its 4f shells, that the real one lacks, so this one's may not be real."]}, "run_times": {"this_property": ["Our DFT code, r²SCAN single point with electric field gradients, 2 runs (24 atoms, spin-polarised): 1.9 min (140 k-points) and 3.1 min (288 k-points) on 16 vCPUs (AMD EPYC).", "Our DFT code, r²SCAN single point (24 atoms, 288 k-points, spin-polarised): 3.7 min on 16 vCPUs (AMD EPYC).", "Together these used 2.3 vCPU-hours."]}}